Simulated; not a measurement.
{"material": "Ge/GaAs₀.₈₇₅P₀.₁₂₅ on Ge(110)", "family": "junctions between semiconductors of different families", "design": {"substrate": "Ge", "face": "110", "first": "Ge", "second": "GaAs0.875P0.125"}, "junction": "Ge/GaAs₀.₈₇₅P₀.₁₂₅ on Ge(110)", "substrate": "Ge", "face": "110", "method": "VASP. Each layer is strained to the substrate's lattice and relaxed in r²SCAN+rVV10. Its band edges are HSE06's, plus the shift that spin–orbit coupling gives the valence edge in r²SCAN. A superlattice of the two, relaxed in r²SCAN, lines them up. An alloy's conduction edge is the centre of its lowest unfolded valley. Its valence edge comes from the centre of its cell's three top levels, split again by the standard three-band formula, with its parents' calculated splitting under this strain and the cell's own strength of spin–orbit coupling.", "check_against_measurements": {"summary": "Against 14 measured junctions between families, the barrier for holes missed by 0.38 eV on average and by up to 0.75. Ten have germanium or its tin alloy as one side, six of them from one laboratory, and all ten steps came out too large in size. Only two join a III–V to a II–VI, and both came out about 0.2 eV too small. The other two, with silicon and copper chloride, came out 0.6 eV too small, and silicon-rich layers were left out of these rules after that was seen. Ten were measured on (001), where the offset depends on the interface's make-up, and all were calculated on (110). Barriers for electrons missed by 0.34 on average, their changes were no better than predicting none, and the gaps weren't scored.", "properties": {"barrier for holes": {"bar": "missed, with values 0.38 eV off on average against a bar of 0.34, though its error in a change is 0.17 where predicting no change has 0.49", "least_change_taken_as_resolved": "0.65 eV"}}, "failed": {"barrier for electrons": "an error in a change of 0.34 eV, against a bar of 0.17 and 0.33 for predicting no change"}}, "limits": "The atoms are at rest and the interfaces abrupt. Each layer is taken as coherent and uniform, whether or not it could be grown so. This method's gaps are mostly too small, by up to about 0.3 eV in cubic III–V compounds, 0.5 in cubic II–VI ones and 0.9 in ZnO, so it can close a narrow gap that is really open. Real interfaces between families mix and dope each other, which is left out. Against the centre of the top levels in cells of 256 atoms, in r²SCAN without spin–orbit coupling, an alloy's valence edge was mostly within 0.04 eV, but up to 0.12 too low in alloys of very unlike anions, whose highest, partly localised level lay up to 0.18 above it. The small cell also mixes the valleys, so the conduction edge can lie 0.3 eV above the cell's lowest level, and is then uncertain by about 0.1.", "definition": "A barrier is the step in energy that a carrier meets in passing from the first layer into the second, as the mean of the superlattice's two interfaces. For electrons it is the second layer's conduction edge less the first's, and for holes the first layer's valence edge less the second's.", "barriers_eV": {"HSE06": {"electrons": 0.054, "holes": 0.608}, "HSE06 with spin–orbit coupling": {"electrons": 0.054, "holes": 0.617}}, "alignment_as_calculated": "of type I, with both carriers in the first layer, though its smaller barrier is near enough to zero for the method's error to change the type", "first_layer": {"material": "Ge", "cell": "four atoms", "unstrained_a_by_Vegards_law_A": 5.65, "mean_strain_in_plane_percent": 0.0, "strain_along_growth_axis_percent": -0.0, "mean_tensile_stress_in_plane_GPa": -0.1, "mean_bond_lengths_A": {"Ge–Ge": 2.447}, "band_gap_eV": {"HSE06": 0.812, "HSE06 with spin–orbit coupling": 0.716}, "HSE06_valleys_above_conduction_edge_eV": {"L": [-0.0, -0.0, 0.0, 0.0], "Γ": [0.09], "Δ": [0.24, 0.24, 0.24], "X": [0.44, 0.44, 0.44]}, "r2SCAN_splitting_of_top_two_valence_bands_eV": 0.0, "structure_before_relaxing": {"cell_A": [[3.995, 0.0, 0.0], [0.0, 5.65, 0.0], [0.0, 0.0, 3.995]], "symbols": ["Ge", "Ge", "Ge", "Ge"], "positions_A": [[0.0, 0.0, 0.999], [0.0, 1.412, 2.996], [1.998, 2.825, 2.996], [1.998, 4.238, 0.999]]}, "structure_after_relaxing": {"cell_A": [[3.995, 0.0, 0.0], [0.0, 5.65, 0.0], [0.0, 0.0, 3.995]], "symbols": ["Ge", "Ge", "Ge", "Ge"], "positions_A": [[0.0, 0.0, 0.999], [0.0, 1.412, 2.996], [1.998, 2.825, 2.996], [1.998, 4.238, 0.999]]}}, "second_layer": {"material": "GaAs0.875P0.125", "cell": "one special quasirandom structure of 32 atoms", "unstrained_a_by_Vegards_law_A": 5.624, "mean_strain_in_plane_percent": 0.46, "strain_along_growth_axis_percent": -0.27, "mean_tensile_stress_in_plane_GPa": 0.8, "mean_bond_lengths_A": {"Ga–As": 2.449, "Ga–P": 2.386}, "band_gap_eV": {"HSE06": 1.474, "HSE06 with spin–orbit coupling": 1.388}, "HSE06_valleys_above_conduction_edge_eV": {"Γ": [0.0], "L": [0.27, 0.27, 0.34, 0.34], "Δ": [0.53, 0.53, 0.55], "X": [0.56, 0.56, 0.57]}, "splitting_of_top_two_valence_bands_from_its_parents_under_this_strain_eV": 0.035, "small_cells_own_highest_level_above_the_valence_edge_eV": 0.003, "structure_before_relaxing": {"cell_A": [[7.99, 0.0, 0.0], [0.0, 11.3, 0.0], [0.0, 0.0, 7.932]], "symbols": ["Ga", "As", "Ga", "As", "Ga", "As", "Ga", "As", "Ga", "As", "Ga", "As", "Ga", "As", "Ga", "As", "Ga", "As", "Ga", "As", "Ga", "P", "Ga", "As", "Ga", "As", "Ga", "As", "Ga", "As", "Ga", "P"], "positions_A": [[0.0, 0.0, 0.991], [0.0, 1.412, 2.974], [1.998, 2.825, 2.974], [1.998, 4.238, 0.991], [0.0, 0.0, 4.957], [0.0, 1.412, 6.94], [1.998, 2.825, 6.94], [1.998, 4.238, 4.957], [0.0, 5.65, 0.991], [0.0, 7.062, 2.974], [1.998, 8.475, 2.974], [1.998, 9.888, 0.991], [0.0, 5.65, 4.957], [0.0, 7.062, 6.94], [1.998, 8.475, 6.94], [1.998, 9.888, 4.957], [3.995, 0.0, 0.991], [3.995, 1.412, 2.974], [5.993, 2.825, 2.974], [5.993, 4.238, 0.991], [3.995, 0.0, 4.957], [3.995, 1.412, 6.94], [5.993, 2.825, 6.94], [5.993, 4.238, 4.957], [3.995, 5.65, 0.991], [3.995, 7.062, 2.974], [5.993, 8.475, 2.974], [5.993, 9.888, 0.991], [3.995, 5.65, 4.957], [3.995, 7.062, 6.94], [5.993, 8.475, 6.94], [5.993, 9.888, 4.957]]}, "structure_after_relaxing": {"cell_A": [[7.99, 0.0, 0.0], [0.0, 11.3, 0.0], [0.0, 0.0, 7.932]], "symbols": ["Ga", "As", "Ga", "As", "Ga", "As", "Ga", "As", "Ga", "As", "Ga", "As", "Ga", "As", "Ga", "As", "Ga", "As", "Ga", "As", "Ga", "P", "Ga", "As", "Ga", "As", "Ga", "As", "Ga", "As", "Ga", "P"], "positions_A": [[-0.002, -0.002, 0.988], [-0.008, 1.403, 2.983], [2.0, 2.81, 2.982], [2.006, 4.227, 0.983], [-0.047, -0.039, 4.961], [-0.007, 1.407, 6.933], [2.045, 2.773, 6.933], [2.005, 4.227, 4.966], [-0.006, 5.647, 0.984], [-0.007, 7.076, 2.982], [2.004, 8.485, 2.977], [2.006, 9.903, 0.984], [0.0, 5.636, 4.966], [-0.008, 7.077, 6.934], [1.997, 8.474, 6.937], [2.004, 9.906, 4.965], [3.998, 0.034, 0.948], [4.003, 1.401, 2.982], [5.99, 2.821, 2.974], [5.985, 4.229, 0.983], [4.04, -0.003, 5.001], [4.004, 1.4, 6.933], [5.947, 2.784, 6.941], [5.985, 4.228, 4.965], [4.002, 5.658, 0.992], [4.003, 7.079, 2.982], [5.986, 8.52, 3.02], [5.985, 9.901, 0.985], [3.995, 5.648, 4.957], [4.003, 7.078, 6.933], [5.993, 8.511, 6.898], [5.985, 9.901, 4.966]]}}, "superlattice_before_relaxing": {"cell_A": [[7.99, 0.0, 0.0], [0.0, 11.3, 0.0], [0.0, 0.0, 31.845]], "symbols": ["Ge", "Ge", "Ge", "Ge", "Ge", "Ge", "Ge", "Ge", "Ge", "Ge", "Ge", "Ge", "Ge", "Ge", "Ge", "Ge", "Ge", "Ge", "Ge", "Ge", "Ge", "Ge", "Ge", "Ge", "Ge", "Ge", "Ge", "Ge", "Ge", "Ge", "Ge", "Ge", "Ge", "Ge", "Ge", "Ge", "Ge", "Ge", "Ge", "Ge", "Ge", "Ge", "Ge", "Ge", "Ge", "Ge", "Ge", "Ge", "Ge", "Ge", "Ge", "Ge", "Ge", "Ge", "Ge", "Ge", "Ge", "Ge", "Ge", "Ge", "Ge", "Ge", "Ge", "Ge", "Ga", "As", "Ga", "As", "Ga", "As", "Ga", "As", "Ga", "As", "Ga", "As", "Ga", "As", "Ga", "As", "Ga", "As", "Ga", "As", "Ga", "P", "Ga", "As", "Ga", "As", "Ga", "As", "Ga", "As", "Ga", "P", "Ga", "As", "Ga", "As", "Ga", "As", "Ga", "As", "Ga", "As", "Ga", "As", "Ga", "As", "Ga", "As", "Ga", "As", "Ga", "As", "Ga", "P", "Ga", "As", "Ga", "As", "Ga", "As", "Ga", "As", "Ga", "P"], "positions_A": [[7.99, 0.0, 0.999], [7.99, 1.412, 2.996], [1.998, 2.825, 2.996], [1.998, 4.238, 0.999], [7.99, 0.0, 4.994], [7.99, 1.412, 6.992], [1.998, 2.825, 6.992], [1.998, 4.238, 4.994], [7.99, 0.0, 8.989], [7.99, 1.412, 10.987], [1.998, 2.825, 10.987], [1.998, 4.238, 8.989], [7.99, 0.0, 12.984], [7.99, 1.412, 14.982], [1.998, 2.825, 14.982], [1.998, 4.238, 12.984], [7.99, 5.65, 0.999], [7.99, 7.062, 2.996], [1.998, 8.475, 2.996], [1.998, 9.888, 0.999], [7.99, 5.65, 4.994], [7.99, 7.062, 6.992], [1.998, 8.475, 6.992], [1.998, 9.888, 4.994], [7.99, 5.65, 8.989], [7.99, 7.062, 10.987], [1.998, 8.475, 10.987], [1.998, 9.888, 8.989], [7.99, 5.65, 12.984], [7.99, 7.062, 14.982], [1.998, 8.475, 14.982], [1.998, 9.888, 12.984], [3.995, 0.0, 0.999], [3.995, 1.412, 2.996], [5.993, 2.825, 2.996], [5.993, 4.238, 0.999], [3.995, 0.0, 4.994], [3.995, 1.412, 6.992], [5.993, 2.825, 6.992], [5.993, 4.238, 4.994], [3.995, 0.0, 8.989], [3.995, 1.412, 10.987], [5.993, 2.825, 10.987], [5.993, 4.238, 8.989], [3.995, 0.0, 12.984], [3.995, 1.412, 14.982], [5.993, 2.825, 14.982], [5.993, 4.238, 12.984], [3.995, 5.65, 0.999], [3.995, 7.062, 2.996], [5.993, 8.475, 2.996], [5.993, 9.888, 0.999], [3.995, 5.65, 4.994], [3.995, 7.062, 6.992], [5.993, 8.475, 6.992], [5.993, 9.888, 4.994], [3.995, 5.65, 8.989], [3.995, 7.062, 10.987], [5.993, 8.475, 10.987], [5.993, 9.888, 8.989], [3.995, 5.65, 12.984], [3.995, 7.062, 14.982], [5.993, 8.475, 14.982], [5.993, 9.888, 12.984], [7.988, 11.298, 16.969], [7.982, 1.403, 18.963], [2.0, 2.81, 18.963], [2.006, 4.227, 16.964], [7.943, 11.261, 20.942], [7.983, 1.407, 22.913], [2.045, 2.773, 22.913], [2.005, 4.227, 20.947], [7.984, 5.647, 16.965], [7.983, 7.076, 18.963], [2.004, 8.485, 18.958], [2.006, 9.903, 16.964], [0.0, 5.636, 20.946], [7.982, 7.077, 22.914], [1.997, 8.474, 22.918], [2.004, 9.906, 20.945], [3.998, 0.034, 16.929], [4.003, 1.401, 18.963], [5.99, 2.821, 18.954], [5.985, 4.229, 16.963], [4.04, 11.297, 20.982], [4.004, 1.4, 22.913], [5.947, 2.784, 22.921], [5.985, 4.228, 20.946], [4.002, 5.658, 16.972], [4.003, 7.079, 18.962], [5.986, 8.52, 19.001], [5.985, 9.901, 16.966], [3.995, 5.648, 20.938], [4.003, 7.078, 22.914], [5.993, 8.511, 22.879], [5.985, 9.901, 20.947], [7.988, 11.298, 24.901], [7.982, 1.403, 26.896], [2.0, 2.81, 26.895], [2.006, 4.227, 24.896], [7.943, 11.261, 28.874], [7.983, 1.407, 30.846], [2.045, 2.773, 30.846], [2.005, 4.227, 28.879], [7.984, 5.647, 24.897], [7.983, 7.076, 26.895], [2.004, 8.485, 26.89], [2.006, 9.903, 24.897], [0.0, 5.636, 28.879], [7.982, 7.077, 30.847], [1.997, 8.474, 30.85], [2.004, 9.906, 28.878], [3.998, 0.034, 24.861], [4.003, 1.401, 26.895], [5.99, 2.821, 26.887], [5.985, 4.229, 24.896], [4.04, 11.297, 28.914], [4.004, 1.4, 30.846], [5.947, 2.784, 30.854], [5.985, 4.228, 28.878], [4.002, 5.658, 24.905], [4.003, 7.079, 26.895], [5.986, 8.52, 26.933], [5.985, 9.901, 24.898], [3.995, 5.648, 28.87], [4.003, 7.078, 30.846], [5.993, 8.511, 30.811], [5.985, 9.901, 28.879]]}, "superlattice_after_relaxing": {"cell_A": [[7.99, 0.0, 0.0], [0.0, 11.3, 0.0], [0.0, 0.0, 31.845]], "symbols": ["Ge", "Ge", "Ge", "Ge", "Ge", "Ge", "Ge", "Ge", "Ge", "Ge", "Ge", "Ge", "Ge", "Ge", "Ge", "Ge", "Ge", "Ge", "Ge", "Ge", "Ge", "Ge", "Ge", "Ge", "Ge", "Ge", "Ge", "Ge", "Ge", "Ge", "Ge", "Ge", "Ge", "Ge", "Ge", "Ge", "Ge", "Ge", "Ge", "Ge", "Ge", "Ge", "Ge", "Ge", "Ge", "Ge", "Ge", "Ge", "Ge", "Ge", "Ge", "Ge", "Ge", "Ge", "Ge", "Ge", "Ge", "Ge", "Ge", "Ge", "Ge", "Ge", "Ge", "Ge", "Ga", "As", "Ga", "As", "Ga", "As", "Ga", "As", "Ga", "As", "Ga", "As", "Ga", "As", "Ga", "As", "Ga", "As", "Ga", "As", "Ga", "P", "Ga", "As", "Ga", "As", "Ga", "As", "Ga", "As", "Ga", "P", "Ga", "As", "Ga", "As", "Ga", "As", "Ga", "As", "Ga", "As", "Ga", "As", "Ga", "As", "Ga", "As", "Ga", "As", "Ga", "As", "Ga", "P", "Ga", "As", "Ga", "As", "Ga", "As", "Ga", "As", "Ga", "P"], "positions_A": [[7.99, 0.023, 1.036], [7.992, 1.503, 2.987], [1.998, 2.919, 2.997], [2.009, 4.248, 0.95], [7.991, 0.075, 4.978], [7.99, 1.487, 6.977], [1.998, 2.901, 6.99], [1.997, 4.318, 4.997], [7.991, 0.077, 8.975], [7.99, 1.489, 10.971], [1.998, 2.902, 10.992], [1.998, 4.312, 8.99], [7.991, 0.091, 12.973], [7.992, 1.445, 15.002], [1.997, 2.858, 14.95], [1.998, 4.327, 12.988], [7.987, 5.655, 1.008], [7.992, 7.143, 2.966], [2.001, 8.564, 2.991], [2.003, 9.926, 0.965], [7.99, 5.732, 4.974], [7.99, 7.14, 6.976], [1.998, 8.552, 6.992], [1.996, 9.96, 4.994], [7.99, 5.727, 8.974], [7.99, 7.14, 10.971], [1.998, 8.554, 10.99], [1.998, 9.964, 8.989], [7.99, 5.74, 12.972], [7.992, 7.091, 15.005], [1.998, 8.501, 14.942], [1.997, 9.977, 12.986], [3.996, 0.055, 0.982], [3.994, 1.505, 2.967], [5.993, 2.914, 3.003], [5.982, 4.249, 0.964], [3.995, 0.072, 4.962], [3.996, 1.486, 6.967], [5.993, 2.901, 6.991], [5.994, 4.317, 4.999], [3.995, 0.077, 8.971], [3.996, 1.488, 10.971], [5.993, 2.902, 10.99], [5.993, 4.312, 8.99], [3.995, 0.09, 12.976], [3.994, 1.446, 15.008], [5.994, 2.853, 14.941], [5.993, 4.327, 12.984], [3.999, 5.675, 1.028], [3.994, 7.148, 2.984], [5.99, 8.561, 2.976], [5.988, 9.927, 0.947], [3.996, 5.728, 4.98], [3.996, 7.139, 6.979], [5.993, 8.553, 6.987], [5.994, 9.96, 4.983], [3.996, 5.727, 8.976], [3.995, 7.141, 10.972], [5.993, 8.554, 10.994], [5.993, 9.964, 8.989], [3.996, 5.739, 12.971], [3.993, 7.091, 15.001], [5.993, 8.498, 14.957], [5.993, 9.976, 12.996], [7.99, 11.276, 16.939], [7.982, 1.317, 18.98], [1.999, 2.719, 18.972], [1.997, 4.199, 17.008], [7.942, 11.188, 20.961], [7.983, 1.335, 22.928], [2.045, 2.701, 22.918], [2.006, 4.151, 20.949], [7.988, 5.638, 16.956], [7.981, 6.997, 18.998], [2.0, 8.394, 18.972], [1.997, 9.845, 16.991], [-0.0, 5.556, 20.969], [7.982, 7.002, 22.931], [1.997, 8.4, 22.919], [2.004, 9.834, 20.948], [3.996, -0.023, 16.951], [4.004, 1.316, 18.999], [5.991, 2.734, 18.954], [5.994, 4.202, 16.989], [4.041, 11.224, 21.012], [4.003, 1.329, 22.935], [5.945, 2.711, 22.923], [5.984, 4.15, 20.944], [3.998, 5.635, 16.949], [4.005, 6.998, 18.982], [5.99, 8.435, 19.027], [5.994, 9.848, 17.009], [3.995, 5.571, 20.953], [4.002, 7.003, 22.927], [5.993, 8.434, 22.884], [5.984, 9.83, 20.961], [7.988, 11.224, 24.913], [7.982, 1.329, 26.909], [2.0, 2.735, 26.891], [2.005, 4.154, 24.897], [7.943, 11.175, 28.881], [7.983, 1.362, 30.835], [2.053, 2.738, 30.877], [2.005, 4.143, 28.872], [7.984, 5.572, 24.91], [7.983, 7.002, 26.907], [2.003, 8.41, 26.887], [2.005, 9.828, 24.896], [-0.0, 5.549, 28.884], [7.981, 7.034, 30.828], [1.997, 8.448, 30.883], [2.004, 9.824, 28.87], [3.998, -0.042, 24.873], [4.002, 1.327, 26.905], [5.99, 2.746, 26.883], [5.984, 4.156, 24.895], [4.041, 11.212, 28.916], [4.005, 1.343, 30.834], [5.939, 2.751, 30.889], [5.985, 4.143, 28.874], [4.001, 5.585, 24.916], [4.002, 7.004, 26.908], [5.986, 8.444, 26.923], [5.985, 9.827, 24.896], [3.995, 5.56, 28.877], [4.004, 7.036, 30.832], [5.993, 8.493, 30.825], [5.984, 9.821, 28.857]]}, "run_times": ["r²SCAN+rVV10 relaxation of a strained layer in VASP, 2 runs (4 to 32 atoms): 65 to 1,802 s each on 16 vCPUs (AMD EPYC, Intel Xeon).", "r²SCAN and HSE06 levels of a strained layer in VASP, 2 runs (4 to 32 atoms): 246 to 2,080 s each on 16 vCPUs (AMD EPYC, Intel Xeon).", "r²SCAN levels of a strained layer, without and with spin–orbit coupling, in VASP, 2 runs (4 to 32 atoms): 62 to 796 s each on 16 vCPUs (AMD EPYC, Intel Xeon).", "r²SCAN relaxation of the superlattice in VASP (128 atoms): 1,101 s on 60 vCPUs (Intel Xeon)."]}